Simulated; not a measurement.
{"property": "core-level binding energies and their shifts (XPS)", "surface": "β-Si₃N₄(0001) with 6.0 NH₂ and 6.0 NH per nm²", "species": "What this step leaves on the surface.", "step": "Co-reactant's ligand exchange, on β-Si₃N₄(0001) with 6.0 NH₂ and 6.0 NH per nm²: first ZrCl₄ binds at N–H and loses Cl as HCl; and in this step NH₃ replaces the grafted group's Cl with NH₂, releasing HCl", "equation": "N–ZrCl₃* + NH₃ → N–ZrCl₂(NH₂)* + HCl", "notation": "A star marks what is bound to the surface. The atoms before a grafted atom count the surface's hydrogens that its ligands have taken, and it may be bonded to more.", "molecules": ["ZrCl₄, zirconium tetrachloride", "NH₃, ammonia", "HCl, hydrogen chloride"], "structure_from": "r²SCAN+rVV10 in our DFT code relaxed it, after a search with a learned potential. In that functional the step's energy is +1.27 eV, where a negative one is downhill. That doesn't show that the step occurs, and the product may have lower forms.", "series": ["Core levels after a step on several surfaces: first ZrCl₄ binds at X–H and loses Cl as HCl; and in this step NH₃ replaces the grafted group's Cl with NH₂, releasing HCl, changing the surface", "Core levels after a step on β-Si₃N₄(0001) with 6.0 NH₂ and 6.0 NH per nm²: first MCl₄ binds at N–H and loses Cl as HCl; and in this step NH₃ replaces the grafted group's Cl with NH₂, releasing HCl, changing the central atom M", "Core levels after a step on β-Si₃N₄(0001) with 6.0 NH₂ and 6.0 NH per nm²: first ZrL₄ binds at N–H and loses L as HL; and in this step NH₃ replaces the grafted group's L with NH₂, releasing HL, changing the ligand L", "Core levels after a step on β-Si₃N₄(0001) with 6.0 NH₂ and 6.0 NH per nm²: first ZrCl₄ binds at N–H and loses Cl as HCl; and in this step HY replaces the grafted group's Cl with Y, releasing HCl, changing the molecule HY", "Core levels after a step on β-Si₃N₄(0001) with 6.0 NH₂ and 6.0 NH per nm²: NH₃ replaces one Cl of grafted ZrCl₄ after another, changing the number of ligands already replaced"], "slab": "The slab was cut from the bulk crystal, with five atomic planes. Its lowest layers are held at the bulk's places, and their cut bonds are capped with H. Its top was annealed with the learned potential PET-MAD-S 1.6, and r²SCAN+rVV10 then chose among several forms. Here its cell has 45 Si, 70 N, 46 H, Zr and 2 Cl in all, on 1.50 nm², which makes 0.67 of the added species per nm². The crystal's own narrow channels run straight through the slab, to its held back.", "definition": "A binding energy is the energy that takes one electron out of that atom's core shell, with the other electrons relaxed and the nuclei held, as in the main line of an X-ray photoelectron spectrum (XPS). It counts from the clean face's vacuum level, with the substrate's own lines held where they are on the clean face, as spectra are aligned in practice. A measured spectrum counts from the sample's Fermi level, and so lies several eV lower, so it's the distances between the lines here, the substrate's included, that compare with one. A shift is this line less the other, so that a positive one is a higher binding energy. Its initial-state part is the change in the depth of the shell's Kohn–Sham level without a hole, and its final-state part is the rest, which is negative where the hole is better screened. Satellites, multiplets and vibrations are left out.", "method": "Plane-wave PAW DFT in VASP 6.6.1, in r²SCAN, HSE06 and PBEsol, all on that one structure, with a cutoff of 450 eV, real-space projectors, Gaussian smearing of 0.05 eV, the Γ point, and the Coulomb kernel cut off across the vacuum. The PAW files are Si_GW, N_GW, H, Zr_sv and Cl_GW. Each energy is the difference of two self-consistent total energies, with and without the hole (ΔSCF). The hole is spherical and has no spin, and the rest of the core is frozen. The runs have no spin. The electron leaves the slab. Our own classical correction turns the thin slab, with a hole in every cell, into a thick solid with one hole. It treats the hole as a charge in a layered dielectric (after Komsa and Pasquarello, Phys. Rev. Lett. 110, 095505, 2013), whose permittivity is the slab's own answer to a field in r²SCAN. With a hole the bands' fillings are held, with few or no empty bands, so VASP's warnings of too few bands and of their order are expected. The energy is minimised until a step gains under 3 meV, or for at most 16 steps (twice, if those still gain over 30), in PBEsol from the ground state's orbitals, and then in each other functional from the last one's. That aims at the state which grows out of the ground state, though where the hole pulls an empty level down, electrons can drift into it. Charges are Bader's, from critic2, and count the hole's own. They're only a rough guide to a shift, since a hole makes its atom's basin swell, and the border between two atoms of one element moves easily. So a species' gain of Bader electrons overstates what the hole draws from the slab, most of all where its atom is bonded to the surface. A bond here is a distance within about 0.4 Å of the sum of two covalent radii.", "scale": "The calculation gives only differences, so each functional is made to match one measured line of each element, which no shift depends on: Zr 3d5/2 at 178.8 eV from the Fermi level in zirconium (as given by the X-Ray Data Booklet), with HSE06 made to match r²SCAN on ZrCl4 gas instead; Cl 2p3/2 at 207.39 eV in HCl gas (as given by Beach, 1985); N 1s at 405.52 eV in NH3 gas (as given by Jana and Herbert, 2023); Si 2p3/2 at 107.1 eV in SiH4 gas (our estimate from the 107.3 eV that Ozaki et al., 2016 give for Si 2p, which we take for the doublet's centre). ", "known_errors": "Our lab check was on OH, water and small molecules on oxides, half of them on TiO₂. r²SCAN missed 14 measured shifts between two lines of one element in one sample by 0.30 eV on average, or 11% of their mean size (HSE06 by 0.31 eV and PBEsol by 0.29 eV), and by 1.1 at most, and had the right sign in 14 of the 14 of 0.2 eV or more. It missed 4 distances between lines of unlike elements by 0.34 eV on average, or 0.16% (HSE06 by 0.26 eV and PBEsol by 0.53 eV), and by 0.5 at most. That met our own marks. It had no case like this one, with such a species on this sort of substrate, so these values' errors may be larger. A transition metal's own line in a compound is less sure: r²SCAN missed 6 measured shifts of Ti, Cr, Fe and Co between gases by 0.45 eV on average, or 18% (HSE06 by 0.30 eV). The scale of Zr is set in a metallic crystal, and carries over to other materials less well. On such scales r²SCAN's binding energies of gases were off from measurements by -0.1 to +0.1 eV for Sn, -1.2 to -0.3 eV for Ti, -1.1 to -0.3 eV for Cr, +0.3 to +0.4 eV for Fe and +0.2 to +0.9 eV for Co (at most 0.3%), and no other element was tested. A distance between such a line and another element's has that error too, and shifts between like compounds should be surer. On the molecules by which we chose the PAW files, r²SCAN's shifts differed on average from those of all-electron PySCF, whose whole core relaxes, by 0.05 eV for Zr (2%; 4 molecules; 0.05 eV in the final-state part alone), 0.09 eV for Cl (3%; 7 molecules; 0.03 eV in the final-state part alone), 0.04 eV for N (1%; 8 molecules; 0.02 eV in the final-state part alone) and 0.18 eV for Si (7%; 6 molecules; 0.11 eV in the final-state part alone). In tests on a few insulators and semiconductors, a line moved by 0.03 eV on average and 0.16 at most with the holes twice as far apart, at the same coverage (21 holes, in PBEsol); by 0.03 eV on average and 0.10 at most with a thicker slab (9 holes, in PBEsol); by 0.01 eV on average and 0.08 at most with a finer k-mesh (15 holes, in PBEsol); by 0.03 eV on average and 0.13 at most with a cutoff of 600 eV and exact projectors (9 holes, in r²SCAN). Between our thin slabs of one compound, the distance of the substrate's own lines from each other varies by up to about 0.4 eV (0.7 in SrTiO₃). No shift of a surface species from a free molecule was checked against measurements, and such a one also has the error of the face's vacuum level. The lines are for this coverage, and include the field of the species in the other cells. In three PBEsol tests outside metals, a quarter of the coverage moved a line by 0.14 to 0.37 eV, or 14 to 27% of the species' change to the vacuum level. A line also depends on its structure: bonds 0.02 Å shorter moved one molecule's Hf 4f by 0.22 eV.", "substrate": {"about": "Its own lines are of a hole on one atom near the clean slab's middle, which is only 4 Å under its outermost atoms, moved by their initial-state shifts to the mean of that element's atoms there.", "binding_energy_eV": {"Si 2p3/2": {"r²SCAN": 104.67, "HSE06": 104.68, "PBEsol": 104.55}, "N 1s": {"r²SCAN": 400.42, "HSE06": 400.44, "PBEsol": 400.55}}, "standard_deviation_of_those_atoms'_levels_in_r²SCAN_eV": {"Si": 0.05, "N": 0.1}, "electronic_permittivity_in_the_slab's_middle_in_r²SCAN": 4.1, "change_of_the_vacuum_level_from_the_clean_face's_in_r²SCAN_eV": 1.32}, "lines": [{"line": "Zr 3d5/2", "atom": "Zr1", "which_is": "Zr in Cl2H2NZr, bonded to N and 2 Cl, and to 4 N of the surface", "atoms_like_it_with_itself": 1, "bond_lengths_ang": {"N": [2.07], "Cl": [2.52, 2.56], "surface N": [2.16, 2.35, 2.46, 2.65]}, "height_over_the_clean_face's_outermost_heavy_atom_ang": 0.7, "binding_energy_eV": {"r²SCAN": 184.97, "HSE06": 184.95, "PBEsol": 184.57}, "shifts": [{"from": "free ZrCl4's Zr bonded to 4 Cl", "eV": {"r²SCAN": -4.38, "HSE06": -4.41, "PBEsol": -4.38}, "initial-state_part_in_r²SCAN_eV": -3.05, "final-state_part_in_r²SCAN_eV": -1.33}], "in_r²SCAN": {"bader_charge_without_and_with_the_hole_e": [2.46, 2.39], "species'_gain_of_bader_electrons_with_the_hole": 0.58, "correction_for_the_hole's_images_already_included_eV": 2.18}}, {"line": "Cl 2p3/2", "atom": "Cl2", "which_is": "Cl in Cl2H2NZr, bonded to Zr", "atoms_like_it_with_itself": 1, "bond_lengths_ang": {"Zr": [2.56]}, "hydrogen_bonds": ["accepted from N, 2.37 Å from the H"], "height_over_the_clean_face's_outermost_heavy_atom_ang": 2.5, "binding_energy_eV": {"r²SCAN": 201.61, "HSE06": 201.6, "PBEsol": 201.69}, "shifts": [{"from": "free ZrCl4's Cl bonded to Zr", "eV": {"r²SCAN": -4.39, "HSE06": -4.42, "PBEsol": -4.32}, "initial-state_part_in_r²SCAN_eV": -3.46, "final-state_part_in_r²SCAN_eV": -0.93}], "in_r²SCAN": {"bader_charge_without_and_with_the_hole_e": [-0.74, 0.03], "species'_gain_of_bader_electrons_with_the_hole": 0.23, "correction_for_the_hole's_images_already_included_eV": 2.38}}, {"line": "Cl 2p3/2", "atom": "Cl3", "which_is": "Cl in Cl2H2NZr, bonded to Zr", "atoms_like_it_with_itself": 1, "bond_lengths_ang": {"Zr": [2.52]}, "hydrogen_bonds": ["accepted from N, 2.30 Å from the H"], "height_over_the_clean_face's_outermost_heavy_atom_ang": 1.6, "binding_energy_eV": {"r²SCAN": 201.9, "HSE06": 201.89, "PBEsol": 201.95}, "shifts": [{"from": "free ZrCl4's Cl bonded to Zr", "eV": {"r²SCAN": -4.09, "HSE06": -4.14, "PBEsol": -4.05}, "initial-state_part_in_r²SCAN_eV": -3.07, "final-state_part_in_r²SCAN_eV": -1.02}], "in_r²SCAN": {"bader_charge_without_and_with_the_hole_e": [-0.73, 0.03], "species'_gain_of_bader_electrons_with_the_hole": 0.21, "correction_for_the_hole's_images_already_included_eV": 2.28}}, {"line": "N 1s", "atom": "N4", "which_is": "N in Cl2H2NZr, bonded to 2 H and Zr", "atoms_like_it_with_itself": 1, "bond_lengths_ang": {"H": [1.01, 1.01], "Zr": [2.07]}, "height_over_the_clean_face's_outermost_heavy_atom_ang": 1.9, "binding_energy_eV": {"r²SCAN": 400.88, "HSE06": 400.88, "PBEsol": 400.96}, "shifts": [{"from": "the substrate's own line", "eV": {"r²SCAN": 0.46, "HSE06": 0.44, "PBEsol": 0.41}, "initial-state_part_in_r²SCAN_eV": -0.03, "final-state_part_in_r²SCAN_eV": 0.49}, {"from": "free NH3's N bonded to 3 H", "eV": {"r²SCAN": -4.64, "HSE06": -4.64, "PBEsol": -4.56}, "initial-state_part_in_r²SCAN_eV": -1.75, "final-state_part_in_r²SCAN_eV": -2.89}], "in_r²SCAN": {"bader_charge_without_and_with_the_hole_e": [-1.38, -1.28], "species'_gain_of_bader_electrons_with_the_hole": 0.24, "correction_for_the_hole's_images_already_included_eV": 2.3}}, {"line": "N 1s", "atom": "N5", "which_is": "surface N bonded to 2 H and Si, and to Zr of the species", "atoms_like_it_with_itself": 3, "bond_lengths_ang": {"H": [1.01, 1.01], "Si": [1.74], "species Zr": [2.46]}, "hydrogen_bonds": ["donated to N, 2.29 Å from the H"], "height_over_the_clean_face's_outermost_heavy_atom_ang": 0.1, "binding_energy_eV": {"r²SCAN": 402.17, "HSE06": 402.21, "PBEsol": 402.17}, "shifts": [{"from": "the substrate's own line", "eV": {"r²SCAN": 1.75, "HSE06": 1.78, "PBEsol": 1.62}, "initial-state_part_in_r²SCAN_eV": 1.1, "final-state_part_in_r²SCAN_eV": 0.65}], "in_r²SCAN": {"bader_charge_without_and_with_the_hole_e": [-1.63, -1.47], "range_of_the_like_atoms'_initial-state_shifts_from_this_one_eV": [-0.24, 0.17], "correction_for_the_hole's_images_already_included_eV": 2.11}}, {"line": "N 1s", "atom": "N6", "which_is": "surface N bonded to 2 Si, and to Zr of the species", "atoms_like_it_with_itself": 1, "bond_lengths_ang": {"Si": [1.69, 1.7], "species Zr": [2.16]}, "height_over_the_clean_face's_outermost_heavy_atom_ang": -1.4, "binding_energy_eV": {"r²SCAN": 399.68, "HSE06": 399.72, "PBEsol": 399.88}, "shifts": [{"from": "the substrate's own line", "eV": {"r²SCAN": -0.74, "HSE06": -0.72, "PBEsol": -0.67}, "initial-state_part_in_r²SCAN_eV": -0.53, "final-state_part_in_r²SCAN_eV": -0.21}], "in_r²SCAN": {"bader_charge_without_and_with_the_hole_e": [-2.14, -1.64], "correction_for_the_hole's_images_already_included_eV": 2.01}}], "agreement_of_the_functionals": {"shifts_whose_sign_they_agree_on": 7, "shifts_whose_sign_they_disagree_on": 0, "their_mean_span": "0.08 eV, or 3% of the shifts' mean size"}, "clean_face's_top_atoms'_binding_energies_in_r²SCAN_eV": ["N bonded to 2 H and Si, 0.0 Å deep: 402.16", "N bonded to H and 2 Si, 1.5 Å deep: 400.95", "N bonded to 3 Si, 1.2 Å deep: 400.59", "N bonded to 3 Si, 2.9 Å deep: 400.64"], "structure": {"about": "In Å, with z along the outward normal. The atoms with lines are numbered, and the rest of the species and the slab's nearest atoms follow.", "cell_ang": [[13.158, 0.0, 0.0], [-6.579, 11.395, 0.0], [0.0, 0.0, 22.0]], "atoms": ["Zr1 0.00 0.00 0.00", "Cl2 1.61 0.83 1.81", "Cl3 -1.83 1.46 0.92", "N4 -0.11 -1.67 1.21", "N5 2.18 -0.96 -0.64", "N6 0.24 -0.09 -2.14", "H 0.45 -1.73 2.05", "H -0.61 -2.55 1.10", "H 2.86 -0.60 0.03", "H 2.06 -1.96 -0.55", "Si 1.93 -0.23 -2.19", "Si -0.75 -0.04 -3.52", "H -2.28 -1.55 0.12", "H -3.52 2.61 -0.15", "N -1.91 -1.15 -0.75", "H -0.03 -4.18 -0.49", "H 1.26 2.51 0.17", "N 0.65 2.49 -0.64", "H -2.54 -0.36 -0.93", "N 2.62 1.33 -2.03", "H 4.79 -0.62 -1.42", "H -0.11 3.14 -0.47", "N 2.40 -1.08 -3.61", "N -1.80 -1.42 -3.57", "N -1.80 1.34 -3.48", "N 0.18 -0.06 -5.01", "H -1.84 3.15 -1.40", "H 3.33 -3.56 -1.49", "N 2.57 -3.50 -2.16", "Si 1.55 2.68 -2.12", "N 0.61 2.74 -3.56", "N -4.39 2.66 -0.66"]}, "run_times": ["the ground state of a slab in VASP, in PBEsol and then r²SCAN and then HSE06, with its answer to a field (164 atoms): 1,038 s on 16 vCPUs (Intel Xeon).", "a core hole of a slab in VASP, in PBEsol and then r²SCAN and then HSE06, 6 runs (164 atoms): 891 to 1,289 s each on 16 vCPUs (AMD EPYC)."]}